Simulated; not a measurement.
{"property": "migration barrier of a dopant or an impurity", "host": "Rh", "host_structure": "fcc", "guest": "W", "defect": "W on a site of Rh, paired with a vacancy of Rh", "definition": "The highest point of the lowest path that was found on which the guest can travel without end in at least one direction, counted from the defect's lowest form (a form is a relaxed local minimum). As for diffusion in equilibrium, the path needn't pass through that form, though a guest that starts there has to get out of it first. Only paths on which the vacancy stays within 3.9 Å of the guest's site count, so the path has any way that the vacancy needs round the guest as well as their exchange. It leaves out the energy to form the vacancy.", "method": "Plane-wave PAW DFT in our DFT code, on the host's r²SCAN lattice, with the supercell fixed and all atoms free. Forms were relaxed from many starts and joined by climbing-image elastic bands, in r²SCAN at 420 eV, in 108 sites with 2×2×2 k-points. In all it took 7 relaxations and 7 bands in r²SCAN. r²SCAN's barrier is from single points on the deciding structures, at 520 eV with 4×4×4 k-points. It has no spin polarisation. There is no zero-point, thermal, spin–orbit or added dispersion term.", "known_errors": "r²SCAN missed 10 measured activation energies of solutes in Cu and Al by 0.23 eV on average (at worst 0.56 too low). No other host was checked. The search can miss a lower form or path. A second one, with other random starts and twice the effort, moved 3 of 97 barriers by over 0.1 eV. VASP, on the same structures, came within 0.02 eV of 18 r²SCAN barriers of closed-shell defects in hosts with a gap, on average, and 0.11 at worst.", "migration_barrier_eV": {"r2SCAN": 2.27}, "r2SCAN_barrier_is_for_travel": "in all three dimensions", "highest_hop_in_which_the_guest_moves": {"top_over_the_lowest_form_eV": {"r2SCAN": 2.27}, "top_over_its_own_lower_end_in_r2SCAN_as_relaxed_eV": 2.21}, "diffusion_by_thermal_vacancies": {"about": "The activation energy is the formation energy, less the binding (positive if they attract), plus the migration barrier, all in r²SCAN.", "r2SCAN_vacancy_formation_eV": 1.81, "r2SCAN_binding_of_the_lowest_pair_eV": -0.06, "r2SCAN_activation_energy_eV": 4.13}, "directions": {"about": "These are r²SCAN's as relaxed, and those by extent count from form A. Directions and planes are in the conventional cell, and stand for their equivalents, which together may span more dimensions than one path does. All but the lowest had a lighter search, and so are upper bounds.", "r2SCAN_barriers_by_extent_of_travel_eV": {"in all three dimensions": 2.23}}, "path": {"about": "Structures and energies here are r²SCAN's as relaxed, before the final single points, and energies count from form A. A letter stands for all of a form's copies by symmetry, and a hop may be taken either way. Up to five of the lowest forms are listed, with those on the path. Other atoms than those named may lie well off their sites.", "forms": {"A": {"r2SCAN_energy_eV": 0.0, "is": "W on a site of Rh, with a site of Rh empty 3.8 Å from its own. Nearest to the guest are 12 Rh at 2.66 to 2.68 Å."}, "B": {"r2SCAN_energy_eV": 0.03, "is": "W on a site of Rh, with a site of Rh empty 2.7 Å from its own. Nearest to the guest are 11 Rh at 2.62 to 2.69 Å."}}, "hops": [{"hop": 1, "between": ["B", "A"], "largest_moves": "Rh by 2.6 Å", "r2SCAN_energies_along_it_eV": [0.03, 0.44, 1.3, 1.83, 1.38, 0.43, 0.0]}, {"hop": 2, "between": ["B", "B"], "largest_moves": "W by 2.6 Å", "r2SCAN_energies_along_it_eV": [0.03, 0.48, 1.66, 2.23, 1.66, 0.48, 0.03], "is_the_highest": true}], "a_sequence_of_hops_that_repeats": [1, 2, 1], "at_the_highest_saddle": "Nearest to the guest are 4 Rh at 2.43 Å and 4 Rh at 2.90 Å."}, "r2SCAN_as_relaxed_by_sites_in_the_supercell_eV": {"108": 2.23}, "structures": {"about": "The cells are the host's r²SCAN ones. The atoms are those within 4.5 Å of the guest, in Å from it, as r²SCAN relaxed them. The saddle needn't lie beside the lowest form.", "space_group": "Fm-3m (225)", "conventional_cell_ang": [[3.8, 0.0, 0.0], [0.0, 3.8, 0.0], [0.0, 0.0, 3.8]], "supercell_ang": [[0.0, 0.0, 11.4], [11.4, 0.0, 0.0], [0.0, 11.4, 0.0]], "lowest_form": ["W 0.00 0.00 0.00", "Rh 0.01 -1.88 -1.88", "Rh -1.90 1.87 0.00", "Rh -1.90 0.00 1.87", "Rh 0.01 1.88 -1.88", "Rh -1.90 0.00 -1.87", "Rh 0.01 -1.88 1.88", "Rh -1.90 -1.87 0.00", "Rh 0.01 1.88 1.88", "Rh 1.91 -1.89 0.00", "Rh 1.91 0.00 -1.89", "Rh 1.91 0.00 1.89", "Rh 1.91 1.89 0.00", "Rh 0.01 -3.80 0.00", "Rh 0.01 0.00 -3.80", "Rh 0.01 0.00 3.80", "Rh 0.01 3.80 0.00", "Rh 3.84 0.00 0.00"], "highest_saddle": ["W 0.00 0.00 0.00", "Rh -0.96 0.96 2.02", "Rh -0.96 0.96 -2.02", "Rh 0.97 -0.97 2.01", "Rh 0.97 -0.97 -2.01", "Rh -2.76 0.87 0.00", "Rh -0.87 2.76 0.00", "Rh 0.88 -2.77 0.00", "Rh 2.77 -0.88 0.00", "Rh 0.97 2.82 -1.89", "Rh 0.97 2.82 1.89", "Rh -2.82 -0.97 1.89", "Rh -2.82 -0.97 -1.89", "Rh 2.83 0.96 1.89", "Rh -0.96 -2.83 1.89", "Rh 2.83 0.96 -1.89", "Rh -0.96 -2.83 -1.89", "Rh -2.83 -2.84 0.00", "Rh 2.84 2.83 0.00", "Rh 0.97 0.97 3.83", "Rh -0.97 -0.97 3.83", "Rh -0.97 -0.97 -3.83", "Rh 0.97 0.97 -3.83", "Rh -2.84 2.84 1.90", "Rh -2.84 2.84 -1.90", "Rh 2.85 -2.85 1.90", "Rh 2.85 -2.85 -1.90"]}, "warnings_in_any_run_including_those_set_aside": {"cutoff_below_recommended": "The cutoff of 420 eV is below the recommended 500 eV."}, "run_times": ["a stretch of the search, which is many r²SCAN relaxations and elastic bands, in our DFT code (107 atoms): 6,272 s on 16 vCPUs (AMD EPYC).", "r²SCAN single point, at the higher cutoff and on the finer mesh, in our DFT code, 3 runs (107 atoms): 541 to 613 s each on 16 vCPUs (AMD EPYC).", "r²SCAN relaxation and single point of a cell without the pair, in our DFT code, 3 runs (107 to 108 atoms): 448 to 648 s each on 16 vCPUs (AMD EPYC)."]}